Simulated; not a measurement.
{"formula": "V5Ge3", "space_group": "P6_3/mcm", "property": "surface energy and work function", "of": {"face": "(1 0 -1 1)", "termination": "half a plane of V, with Ge at 0.55 Å, V at 0.68 Å, VGe at 1.01 Å, V at 1.32 Å, Ge at 1.43 Å, 2 V at 1.99 Å and Ge at 2.54 Å beneath it as cut"}, "method": {"name": "r²SCAN on a slab", "program": "dft"}, "notes": ["Those differ slightly, which adds to the error of any difference between the runs, and can by itself fail a check.", "The cut leaves half of one plane on each side, and a face that ends in a whole plane can have very different values.", "The cut breaks 30.8 V–Ge (2.48 to 2.69 Å) and 30.8 V–V (2.49 to 3.08 Å) bonds per nm², for the two new faces together.", "The slab is bare and stoichiometric. A learned potential (PET-OMat) chose its cut and starting positions, from which r²SCAN relaxed it, with its middle held.", "The remaining notes are on the crystal's structure and ground state.", "A real form can lie above another if it is made at high pressure or temperature. DFT can also misrank two forms, as r²SCAN puts rutile above anatase, and hcp Co above bcc.", "r²SCAN can give a metal moments that are too large, or that the real one lacks, and can choose the wrong order."], "caution": "Some of these results are doubtful; see the notes after them.", "structure": {"cell": {"a": 7.296, "c": 4.973}, "sites": [["V", "4d", "1/3", "2/3", 0], ["V", "6g", 0.2503, 0, 0.25], ["Ge", "6g", 0.6103, 0, 0.25]], "relaxed_in": "r²SCAN", "starting_structure": "a calculated one from the Materials Project", "slab": {"atoms": 48, "thickness_A": 11.8, "surface_cell": {"a": 7.29, "b": 8.8, "gamma": 114.4}}}, "values": {"surface_energy_J_per_m2": null, "work_function_eV": null}, "ground_state": {"method": "r²SCAN", "program": "dft", "energy_above_hull_meV_per_atom": 39, "magnetic_order": "ferrimagnetic"}, "notes_on_the_results": {"notes": ["The slab, or the cell that it's set against, may not have kept the crystal's state of spins and orbitals. So its figures are unreliable, and none is given as a value.", "The remaining notes are on the crystal's structure and ground state.", "The crystal lies 39 meV per atom above another structure of this formula, one from the Materials Project in space group I4/mcm.", "A non-collinear magnetic order, of which none was calculated, is likely to be lower.", "In its magnetic order, a distortion strains the crystal by up to 0.6% and shifts atoms by up to 0.03 Å, which is averaged out in the structure that is given."], "on_the_method": {"known_error": "None applies, since it gives no value."}}, "run_times": {"this_property": ["The learned potential PET-OMat, first guess at the structure, which DFT may not use (16 atoms): 12 s on 4 vCPUs (AMD EPYC).", "The learned potential PET-OMat, screening and relaxations of candidate slabs, 3 runs (at most 96 atoms): from 71 s (1 face) to 5.1 min (11 faces) on 16 vCPUs, summing to 8.0 min.", "r²SCAN relaxation in a fixed cell, with its SCF unconverged, 2 runs (48 atoms, 25 k-points, spin-polarised, cell with vacuum): 30 min and 52 min (2 steps) on 16 vCPUs (AMD EPYC).", "r²SCAN relaxation in a fixed cell, 2 runs (48 atoms, 25 k-points, spin-polarised, cell with vacuum): 1.8 h (9 steps) and 4.9 h (11 steps) on 32 vCPUs.", "r²SCAN relaxation in a fixed cell, 3 runs (48 atoms, 25 k-points, spin-polarised, cell with vacuum): from 26 min to 55 min (both of those: 5 steps) on 16 vCPUs (AMD EPYC), summing to 2.1 h.", "r²SCAN single point, 9 runs (spin-polarised): from 72 s (16 atoms, 896 k-points) to 5.1 min (48 atoms, 64 k-points, cell with vacuum) on 16 vCPUs (AMD EPYC), summing to 28 min.", "r²SCAN relaxation in a fixed cell, 2 runs (spin-polarised, cell with vacuum): 3.1 min (32 atoms, 40 k-points, 8 steps) and 4.6 min (48 atoms, 25 k-points, 10 steps) on 16 vCPUs (AMD EPYC).", "r²SCAN single point (48 atoms, 56 k-points, spin-polarised, cell with vacuum): 65 min on 16 vCPUs (AMD EPYC).", "Together these used 298 vCPU-hours.", "These runs were for 7 cuts of its faces together."]}}